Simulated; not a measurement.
{"formula": "Ca2MgSnN", "space_group": "P4/mmm", "property": "Mössbauer parameters", "of": {"nucleus": "119Sn"}, "method": {"name": "r²SCAN", "program": "dft", "known_error": "In our tests its isomer shifts missed 27 measured ones by 0.12 mm/s on average, and its splittings were typically a quarter off, and too large for tin(II)."}, "notes": ["The parameters are for atoms at rest. Velocities are for the γ ray of 23.87 keV. The splitting has the sign of eQVzz, for the excited level's tabulated quadrupole moment Q of −132 mb (Stone, IAEA, INDC(NDS)-0833, 2021).", "The isomer shift is against CaSnO₃ or SnO₂, from the density at the nucleus by a straight line that is fitted to the measured shifts of 27 sites. How well it ranks similar crystals hasn't been tested.", "Spin–orbit coupling is left out, which can move the gradients at and beside Sn. In our tests it moved some heavy elements' by next to nothing, and Bi's in Bi₂Se₃ by over half."], "structure": {"cell": {"a": 5.035, "c": 4.16}, "sites": [["Ca", "2e", 0, 0.5, 0.5], ["Mg", "1a", 0, 0, 0], ["Sn", "1c", 0.5, 0.5, 0], ["N", "1b", 0, 0, 0.5]], "relaxed_in": "r²SCAN", "starting_structure": "a calculated one from the Alexandria database"}, "values": {"sites": {"Sn": {"isomer_shift_mm_per_s": 2.01, "quadrupole_splitting_mm_per_s": -1.55, "Vzz_1e21_V_per_m2": 18.7, "asymmetry": 0, "Vzz_axis": "along c"}}}, "ground_state": {"method": "r²SCAN", "program": "dft", "energy_above_hull_meV_per_atom": 81, "magnetic_order": "none"}, "notes_on_the_results": {"notes": ["At Sn, a coarser mesh of k-points changes the quadrupole splitting by 0.21 mm/s.", "By Löwdin's projections, Sn's valence shell holds 1.48 s and 3.50 p electrons, of which the p orbital along the axis of Vzz holds 0.97 electrons, and the two across it 1.27 each on average. These counts move charge from anions to cations, so they compare only between sites with like neighbours, and to about 0.03 electron. In our tests such counts followed large changes of a gradient, but not always those of about 10%. In a few test crystals an s electron was worth about +3.6 mm/s of shift, and a p electron −0.4."]}, "run_times": {"this_property": ["r²SCAN single point with electric field gradients, 2 runs (5 atoms): 11 s (1,764 k-points) and 23 s (3,584 k-points) on 4 vCPUs (AMD EPYC).", "r²SCAN single point (5 atoms, 784 k-points): 10 s on 4 vCPUs (AMD EPYC).", "Together these used 2.9 vCPU-minutes."]}}